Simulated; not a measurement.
{"formula": "GaNbO4", "space_group": "C2/m", "property": "spin–orbit splittings at the band edges", "method": {"name": "r²SCAN with spin–orbit coupling", "program": "dft", "known_error": "In our tests on 11 semiconductors with no atom heavier than tellurium, r²SCAN's split-off energies were typically 5% under the measured ones (in Carrier and Wei, arXiv:cond-mat/0403409), while its gaps are usually too narrow, and its spin splittings have had only one test against measurement (Sakano et al., arXiv:1205.3005)."}, "notes": ["The bands, and so the gap, were made self-consistent with spin–orbit coupling, with no atom moved.", "The crystal has an inversion, which with time reversal keeps every level twofold, so no band's spins are split.", "Coordinates of k are in the reciprocal axes of the conventional cell.", "The remaining notes are on the crystal's structure and ground state.", "In a wide-gap oxide of Ti, V, Nb, Ta, Mo or W, the gap in r²SCAN is typically 0 to 15% below the measured edge of absorption, by our tests."], "structure": {"cell": {"a": 12.491, "b": 3.795, "c": 6.622, "beta": 107.9}, "sites": [["Ga", "4i", 0.1976, 0, 0.316], ["Nb", "4i", 0.1035, 0, 0.7323], ["O", "4i", 0.0543, 0, 0.3649], ["O", "4i", 0.1379, 0, 0.0162], ["O", "4i", 0.259, 0, 0.6454], ["O", "4i", 0.3622, 0, 0.2979]], "relaxed_in": "r²SCAN", "starting_structure": "a calculated one from the Materials Project"}, "values": {"r²SCAN_gap_without_the_coupling_eV": 4.05, "r²SCAN_gap_with_the_coupling_eV": 4.05, "valence_top_at": "near k = (0, 0.53, 0)", "conduction_bottom_at": "near k = (0.48, 0, 0.28)", "valence_spin_splitting_meV": 0, "valence_spin_splitting_coefficient_α_eV_Å": 0, "conduction_spin_splitting_meV": 0, "conduction_spin_splitting_coefficient_α_eV_Å": 0}, "ground_state": {"method": "r²SCAN", "program": "dft", "energy_above_hull_meV_per_atom": 0, "magnetic_order": "none"}, "notes_on_the_results": {"notes": ["Without the coupling, neither edge is a threefold level that lies clear of the other bands, so no split-off energy is given."]}, "run_times": {"this_property": ["r²SCAN+SOC single point with band energies (12 atoms, 72 k-points, with a search for the band edges over many further k-points): 9 s on 16 vCPUs (AMD EPYC)."]}}